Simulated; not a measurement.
{"formula": "KNd2NbO6", "space_group": "C2/m", "property": "relaxed structure and formation energy", "method": {"name": "r²SCAN", "program": "our DFT code", "known_error": "On compounds of trivalent lanthanides with 4f in the core in our tests, it missed measured volumes by 1.5% and five formation enthalpies by 0.1 eV per atom on average. Its competing phases and elements may have used one too. Put on one zero, their energies agreed within 0.13 meV per atom in nine of ten, but about one magnetic run in fifty ended in another state."}, "notes": ["A learned potential took the relaxation's first steps, and DFT finished it. No distortion of lower symmetry was looked for, except any that an order of spins or orbitals brings, so the crystal may be unstable against one.", "The hull is built from a list of measured and predicted phases of these elements, in the same method. Most of those were relaxed by a learned potential and then loosely by DFT, which in a few left the potential's cell as it was.", "A label such as Nd1 counts that element's sites, in the structure's order.", "The formation energy is relative to bcc K, double hcp Nd, bcc Nb and O₂ molecules.", "Our list of phases has no other structure of this formula, so none was compared.", "Nd is calculated as trivalent, with its 4f electrons held in the core, so their moment and levels are left out. Its PAW file is pslibrary's, regenerated with an added f projector that was set by agreement with VASP.", "Holding 4f in the core leaves false steps in formation energy from one lanthanide to the next. In our tests against measurement, and relative to La₂O₃, the sesquioxides in plain r²SCAN are bound too weakly by 0.4 eV for each Pr, 0.25 for Nd and 0.1 for Sm, and too strongly by up to 0.1 for Tb to Er and 0.2 for Tm. Gd's and Lu's, with 4f in the valence, are 0.15 and 0.2 too weak on that scale. The steps are smaller in alloys. The energy above the hull mostly cancels these steps. A frozen 4f shell overstates the lanthanides' contraction. In our r²SCAN tests against measured cells, insulators' volumes were typically 2% too large with Pr or Nd and 1 to 2% too small with Dy to Tm, against 0.5% too large with Y, La or Lu.", "The gap in r²SCAN is usually too narrow, but the 4f levels that are left out, above all Pr's and Tb's, can really lie inside a wide gap, and make the real one narrower still."], "values": {"formation_energy_eV_per_atom": -3.246, "energy_above_hull_meV_per_atom": 0, "band_gap_eV": 4.09, "gap_is_direct": false, "least_direct_gap_eV": 4.22, "density_g_per_cm3": 5.66, "volume_Å3_per_atom": 15.15, "magnetic_order_without_4f_moments": "none", "dimensions_of_bonding": 3, "is_polar": false, "nearest_neighbours_Å": {"Nb–O": 1.84, "Nd–O": 2.32, "K–O": 2.6}, "neighbours": {"K": "7 O at 2.60 to 2.95 Å [2 more O at 3.49 Å]", "Nd1": "8 O at 2.38 to 2.59 Å [NdO₈ cube]", "Nd2": "7 O at 2.32 to 2.52 Å", "Nb": "5 O (1 at 1.84, 2 at 1.93 and 2 at 2.00 Å) [NbO₅ square pyramid]", "O1": "4 Nd (2 at 2.32 and 2 at 2.38 Å)", "O2": "1 Nb at 1.84 Å, 1 Nd at 2.52 Å and 3 K (1 at 2.60 and 2 at 2.95 Å)", "O3": "1 Nb at 1.93 Å, 2 Nd at 2.47 Å and 2 K at 2.72 and 2.82 Å", "O4": "1 Nb at 2.00 Å and 3 Nd (1 at 2.48, 1 at 2.53 and 1 at 2.59 Å)"}, "shortest_distances_of_other_pairs_Å": {"K–K": 3.02, "K–Nb": 3.42, "Nd–Nb": 3.43, "Nd–Nd": 3.66, "K–Nd": 3.69}, "lowest_mixture_of_other_formulas": [{"formula": "Nd3NbO7", "space_group": "Pnma", "share_of_atoms": 0.733, "formation_energy_eV_per_atom": -3.518, "structure_is_from": "the Materials Project"}, {"formula": "K3NbO4", "space_group": "P-1", "share_of_atoms": 0.267, "formation_energy_eV_per_atom": -2.393, "structure_is_by_analogy": true}], "energy_above_that_mixture_meV_per_atom": -28}, "structure": {"cell": {"a": 12.594, "b": 5.717, "c": 8.751, "beta": 105.9}, "sites": [["K", "4i", 0.1151, 0, 0.4794], ["Nd", "4i", 0.1296, 0, 0.9293], ["Nd", "4i", 0.4111, 0, 0.7958], ["Nb", "4i", 0.3415, 0, 0.298], ["O", "4g", 0, 0.2507, 0], ["O", "4i", 0.325, 0, 0.5], ["O", "8j", 0.0483, 0.2676, 0.7071], ["O", "8j", 0.2359, 0.2331, 0.168]], "relaxed_in": "r²SCAN", "before_relaxation": {"source": "a calculated one from the Materials Project", "space_group": "C2/m", "cell": {"a": 12.687, "b": 5.762, "c": 8.842, "beta": 105.86}, "sites": [["K", "4i", 0.1157, 0, 0.4787], ["Nd", "4i", 0.1293, 0, 0.9297], ["Nd", "4i", 0.412, 0, 0.7976], ["Nb", "4i", 0.3412, 0, 0.2975], ["O", "4g", 0, 0.2506, 0], ["O", "4i", 0.3256, 0, 0.5011], ["O", "8j", 0.0477, 0.2663, 0.7089], ["O", "8j", 0.235, 0.2345, 0.1668]]}}, "notes_on_the_results": {"notes": ["Through its 8 O, Nd1 shares edges with 8 Nd and 3 Nb. Through its 7 O, Nd2 shares edges with 6 Nd and 1 Nb, and corners with 3 Nb. Through its 5 O, Nb shares edges with 4 Nd, and corners with 3 Nd. That count leaves out K.", "The relaxed crystal is itself among the listed phases, one from the Materials Project, and the Materials Project or the COD lists a sample in its space group.", "No moments survive from a start with parallel spins.", "The band gap is indirect, from Γ to the zone-boundary point k = (1, 0, −0.5). The least direct gap lies at a point near k = (0.8, 0, −0.62). Here k is in the reciprocal axes of the conventional cell."]}, "run_times": {"relaxation_and_ground_state": ["The learned potential PET-OMat, first guess at the structure, which DFT may not use (20 atoms): 8 s on 4 vCPUs (AMD EPYC).", "Our DFT code, r²SCAN single point, 2 runs (20 atoms): 24 s (162 k-points) and 32 s (30 k-points, spin-polarised) on 4 vCPUs (Intel Xeon).", "Our DFT code, r²SCAN relaxation (20 atoms, 30 k-points, 6 steps): 23 s on 4 vCPUs (Intel Xeon 6975P-C).", "Our DFT code, r²SCAN single point with band energies (20 atoms, 30 k-points, bands at 77 k-points): 12 s on 16 vCPUs (AMD EPYC).", "Our DFT code, r²SCAN single point with band energies, 2 runs (20 atoms, 30 k-points): 13 s (bands at 11 k-points) and 21 s (bands at 22 k-points) on 4 vCPUs (AMD EPYC).", "Together these used 11 vCPU-minutes."]}}